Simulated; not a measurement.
{"formula": "Al4SiO8", "space_group": "C2/m", "property": "point defect", "of": {"defect": "Al on Si's site"}, "method": {"name": "r²SCAN supercell at one k-point, searched from several starting structures in PBEsol, relaxed in VASP, given its energies by single points in our DFT code, corrected for its size, and set against HSE06's band edges", "program": "VASP 6.6.1 for the supercells' structures, with our DFT code for their energies, our DFT code for the band edges and the permittivity, and pydefect 0.10.1 for the correction", "known_error": "This sort of defect wasn't checked systematically, but donors' levels deeper than 0.1 eV were 0.4 eV from measured ones on average, and anion vacancies' 0.6 eV, and localised holes were up to 0.8 eV too deep; formation energies were 0.5 eV off for Schottky and Frenkel pairs, nearly all in halides, and a like calculation of neutral oxygen vacancies was 0.8 eV off. All those tests but the oxygen vacancies' had VASP's energies for the supercells, and not our DFT code's. The cells weren't relaxed again in our DFT code, which would usually change the energies only slightly. A capture's relaxation and emission peak are more sensitive to that."}, "notes": ["Charges from +1 to −1 were calculated, in a supercell of 104 atoms whose images lie 10.7 Å apart. There, at one mean-value k-point, away from Γ, VASP relaxed ten defect structures with PBEsol, and then, with r²SCAN, the best at each charge that the defect held. A relaxation stops, often at its first step in the second functional, once it is predicted to gain under 4 meV more in the first or 8 meV in the second, and that gain is counted. One that runs out of steps may have up to 50 meV left. The size correction (after Kumagai and Oba) uses a static permittivity of 7.1 to 10.0 by axis.", "The remaining notes are on the crystal's structure and ground state.", "The gap in r²SCAN is typically 20 to 30% too narrow, by our tests."], "caution": "Some of these results are doubtful; see the notes after them.", "structure": {"cell": {"a": 11.779, "b": 2.854, "c": 9.036, "beta": 125.56}, "sites": [["Al", "4i", 0.2415, 0, 0.6399], ["Al", "4i", 0.4611, 0, 0.2804], ["Si", "2a", 0, 0, 0], ["O", "4i", 0.1116, 0, 0.6974], ["O", "4i", 0.1577, 0, 0.2116], ["O", "4i", 0.3558, 0, 0.5391], ["O", "4i", 0.4427, 0, 0.0728]], "relaxed_in": "r²SCAN", "starting_structure": "a calculated one from the Open Quantum Materials Database"}, "values": {"host_band_gap_eV": 6.63, "stable_charges": [0, -1], "further_charges_may_be_stable": true, "transition_levels": [{"charges": "0/-1", "above_valence_band_eV": 1.58, "below_conduction_band_eV": 5.05, "kind": "hole localised at the defect"}], "formation_energy_with_fermi_level_at_valence_band_top_eV": {"+1": 1.63, "0": 0.64, "-1": 2.22}, "formation_energy_with_fermi_level_in_mid_gap_eV": -1.09, "growth_for_these_energies": {"favours_the_defect": "most", "chemical_potentials_from_elements_at_0_K_eV": {"Al": -6.62, "Si": -6.91}, "in_equilibrium_with": ["the phases into which the crystal would decompose, in its place", "O₂ gas at 1000 K and 1 bar", "solid Al₂O₃ from the Materials Project", "solid Al₂SiO₅ from the Materials Project"]}, "opposite_growth": {"chemical_potentials_from_elements_at_0_K_eV": {"Al": -1.44, "Si": 0.0}, "in_equilibrium_with": ["the phases into which the crystal would decompose, in its place", "elemental Si", "solid Al₂O₃ from the Materials Project", "solid Al₂SiO₅ from the Materials Project"], "adds_to_formation_energy_eV": 1.73}, "unpaired_electrons": {"0": 1, "-1": 0}, "capture_of_a_carrier": {"charge_before": 0, "captures": "electron", "zero_phonon_line_eV": 5.05, "relaxation_energy_eV": 1.33, "mean_phonon_energy_meV": 83, "huang_rhys_factor": 16.1, "classical_barrier_to_nonradiative_capture_eV": 2.58, "emission_peak_if_radiative_eV": 3.71, "emission_width_at_300_K_eV": 0.82}}, "ground_state": {"method": "r²SCAN", "program": "our DFT code", "energy_above_hull_meV_per_atom": 61, "magnetic_order": "none"}, "notes_on_the_results": {"notes": ["Aligned by the mean electrostatic potential, HSE06's valence-band top lies 0.94 eV below r²SCAN's, and its conduction-band bottom 0.15 eV above r²SCAN's, whose gap is 5.54 eV with the supercell's settings. Unless it is said below, a deep level stays put while those edges move, so its depth changes by that edge's shift.", "The formation energies and levels are from single points in our DFT code with r²SCAN, at the same k-point, on the structures that VASP relaxed: the perfect cell's and the defect's at charges of +1, 0 and −1, and also as the trapped hole distorts it. The elements' energies are our DFT code's too, as the chemical potentials are. The structures, the spins, the orbitals that decide which states count and the relaxation that follows a capture are VASP's. So are r²SCAN's own gap and band edges above, and the energy by which the perfect crystal traps a carrier, which therefore compares only roughly with the energies here.", "At the level (0/−1) the hole is localised on a single O (one with 3 Al neighbours). Its energy is taken from the orbital that it empties, in the distorted cell with that orbital filled, since r²SCAN would spread it out, and moves with the valence-band top from r²SCAN to HSE06. It isn't known whether the defect can turn positive, since no starting structure put a second hole into the first one's distortion.", "At a charge of −1, it has 6 O at 1.79 to 1.97 Å, where Si had 6 O at 1.72 to 1.86 Å. At a charge of 0 the defect has the localised hole. 77% of its orbital is on one O. The O's 3 bonds to Al, of 1.80 Å, lengthen by 0.10 Å.", "These energies put the crystal 61 meV per atom above its competing phases of other formulas, so it is taken as level with them, which narrows the chemical potentials' range or fixes them.", "At a charge of 0 the defect can capture an electron from the conduction-band bottom, which frees 5.05 eV. The atoms then move, by 1.3 amu^½ Å in mass-weighted distance, and give 1.33 eV to phonons, so the emission peaks at 3.71 eV. Of that relaxation, 0.44 eV is the correction for the cell's size, mostly for the ions' polarisation beyond it. The motion and its forces are only those within the cell. By the forces that set off that motion, the phonons' mean energy is 83 meV, and so the Huang–Rhys factor is 16. That makes the band 0.78 eV wide at half its height in the cold, and 0.82 eV at 300 K. The two states' parabolas cross 2.6 eV up, which is the classical barrier to capture without light. Any error in HSE06's gap passes into these energies. Stiff modes rule the phonons' mean energy, so the Huang–Rhys factor is a lower bound. In our tests in GaN, this method's emission peaks were 0.15 to 0.9 eV too low.", "By this method a hole also traps itself in the perfect crystal, by 0.79 eV, so no more than the rest of its depth binds it to the defect.", "O₂ is taken as no richer than at 1000 K and 1 bar, and all else is at 0 K. With the Fermi level less than 4.41 eV below the conduction-band bottom its energy is below zero, so it would form until it had pushed the Fermi level back. No growth is in equilibrium with so unstable a crystal. Its own atoms' chemical potentials are on average 0.06 eV higher than those that are used, and one element's may be many times that, which would shift the formation energies, but not the levels.", "Only the nearest neighbours are listed, so longer bonds may be left out. HSE06 often makes so wide a gap too narrow, by a few tenths of an eV or, in the widest, by over 2 eV, so levels may lie further from one edge or both than is given, and one just inside the true gap may be missed. The edges' error also passes into the formation energies of charged states, and of those with a shallow or localised carrier."]}, "run_times": {"this_property": ["Our DFT code, r²SCAN single point, 6 runs: from 5 s (13 atoms, 80 k-points) to 68 s (104 atoms, 1 k-point, spin-polarised) on 4 vCPUs (Intel Xeon), summing to 3.4 min.", "Our DFT code, HSE06 single point with band energies (13 atoms, 48 k-points, bands at 1 k-point): 3.9 min on 16 vCPUs (AMD EPYC).", "Our DFT code, r²SCAN single point with band energies (13 atoms, 144 k-points, bands at 4 k-points): 7 s on 4 vCPUs (AMD EPYC).", "Our DFT code, r²SCAN DFPT Γ-point phonons, permittivity and Born charges with their ground state (13 atoms, 80 k-points, further k-points of its own for the field's response): 16 s on 16 vCPUs (AMD EPYC).", "pydefect, finite-size charge corrections, 18 runs: 2 to 5 s each on 4 vCPUs, summing to 45 s.", "Our DFT code, r²SCAN single point with band energies (13 atoms, 144 k-points, bands at 18 k-points): 13 s on 4 vCPUs (Intel Xeon).", "Its runs, timed or not, include those on the perfect crystal, and any on an element, but not those behind its hull of competing phases."]}}